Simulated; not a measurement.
{"material": "amorphous SiO₂/largely crystalline HfO₂ with an oxide layer of 50% Mo and 50% Ta", "family": "dipole layers between amorphous silica and largely crystalline hafnia", "design": {"dopant": "Mo", "codopant": "Ta", "share": 50}, "added_cations_1e14_per_cm2": {"Mo": 3.63, "Ta": 3.63}, "method": "Learned potentials made this structure. NEP89 quenched the two films, and PET-MAD relaxed them, and then, with every mass set to 25 u, melted the middle of the stack at 5000 K, held it at 3200 K for 4.5 ps, cooled it to 1400 K in 9 ps and then to 100 K, and relaxed it. r²SCAN at 500 eV (PAW, Γ point, dipole correction) then relaxed it for up to 12 steps, towards 0.12 eV/Å. Atoms tagged 0 stayed where the potentials put them, and those tagged 2 moved as one body. The undoped stacks' and crystalline oxides' values were calculated beforehand in the DFT code, with the same PAW files. A threshold shift is the vacuum step of a blank, which is the same stack with a layer of HfO₂, less this stack's.", "check_against_measurements": "This method missed its check: for six elements, differences between mean shifts were 0.32 V off, where 0.25 was allowed and predicting no change gives 0.44. That supports a large change's direction, and not its size. The other quantities are unchecked. No measured shift was compared for Mo.", "limits": "There is no silicon channel, gate metal or fixed charge, and the layer was put at the interface by hand. The potentials have no explicit long-range electrostatics. PET-MAD's energies favour large dipoles more than r²SCAN's do, so it probably exaggerates differences between layers. The slab's free faces can set its gap. The melt's height is fixed by an assumed volume for each oxide, which the added thickness mostly repeats.", "note": "This is one small glass. Its step scatters from glass to glass by 0.6 to 1.2 V, depending on the layer, so only the mean of many is a prediction. A state's shares are as the DFT code divides it among the atoms, and another division would give other shares.", "zero_of_the_shifts": "The blank only adds HfO₂ to HfO₂, which should shift nothing, yet its vacuum step lies 0.26 ± 0.05 V from that of the stack with no layer, for an unknown cause. So the zero of these shifts is unsure by about that much, and those from the blank were mostly more negative than the measured ones.", "threshold_shift_of_all_cells_V": {"mean": -0.344, "standard_error": 0.074, "cells": 125, "mean_from_the_stack_with_no_layer": -0.078}, "r2SCAN": {"vacuum_step_hafnia_less_silica_eV": -0.768, "slab_gap_eV": 1.892, "highest_filled_state_shares": {"O": 0.95, "Si": 0.0, "Hf": 0.05, "Ta": 0.0, "Mo": 0.0}, "lowest_empty_state_shares": {"O": 0.36, "Si": 0.01, "Hf": 0.02, "Ta": 0.04, "Mo": 0.58}, "threshold_shift_V": -0.934, "largest_force_left_eV_per_angstrom": 0.068, "dopants": {"Mo": {"effective_coordination_number": 4.13, "oxygen_bond_angstrom": 1.8, "share_of_its_oxygens_on_Si": 0.11, "share_of_its_oxygens_on_Hf": 0.39}, "Ta": {"effective_coordination_number": 5.02, "oxygen_bond_angstrom": 1.933, "share_of_its_oxygens_on_Si": 0.3, "share_of_its_oxygens_on_Hf": 0.4}}, "Si_O_Si_bridges": 44, "oxygens_on_one_Si": 8, "O_O_bonds": 0}, "structure_from_the_learned_potentials": {"cell_angstrom": [10.5, 10.5, 30.0], "elements": "O O O O O Si Si Si Si O Si Si O O O O O O O O Si Si O O Si Si O O O O Si O O Si Si O O Si O O Si Si Si Si O Si O O O O O O Si Si O O O Si O O O O O Si O O O O O Si O O Hf O Hf Hf Hf Hf O O O O O O O O O O O Hf O O O O O O O O O O O O O O Hf Hf Hf O O O O O Hf Hf Hf O O O O O Hf Hf Hf Hf Hf Hf O Hf O Hf Hf O O O O O Hf Hf O O Hf O O O Ta O O O O O O O Mo O O Mo O O O Mo Ta O Ta O O O Ta O O Mo O O O O", "tags": "011010011110010011100101011000111100001111111011100001110000000000111001221111211121211221222121121212211212212121211212122122221122111121222112111111111111111111111111111111", "positions_angstrom": [[1.5, 6.109, 8.477], [7.264, 0.856, 11.443], [8.002, 7.979, 11.087], [9.453, 1.032, 5.15], [9.911, 6.614, 12.227], [4.208, 8.184, 6.155], [9.647, 2.476, 5.945], [8.917, 5.769, 13.188], [9.625, 7.898, 11.264], [3.639, 9.007, 9.965], [8.084, 4.585, 9.352], [3.072, 6.487, 8.344], [7.533, 4.379, 7.846], [9.398, 4.246, 13.084], [8.498, 3.562, 5.531], [2.8, 2.696, 7.469], [2.048, 1.548, 9.656], [1.039, 3.094, 11.769], [5.4, 7.401, 11.414], [9.347, 2.106, 7.508], [7.524, 4.675, 6.26], [10.324, 2.938, 12.855], [7.769, 8.031, 7.589], [3.549, 2.699, 11.36], [6.704, 9.218, 7.618], [10.488, 6.528, 8.735], [7.379, 6.041, 12.714], [3.265, 4.152, 5.385], [8.193, 6.123, 5.875], [9.105, 8.671, 5.349], [2.096, 1.98, 11.211], [5.529, 2.08, 12.976], [9.14, 0.744, 9.676], [8.493, 1.696, 10.833], [9.963, 10.041, 5.661], [0.976, 9.902, 5.142], [5.645, 8.907, 6.434], [2.952, 1.328, 8.334], [4.878, 0.26, 11.144], [1.791, 0.551, 11.986], [6.912, 6.768, 11.306], [3.871, 7.675, 10.863], [5.926, 0.663, 12.295], [4.153, 2.932, 12.845], [9.561, 5.266, 9.182], [2.338, 2.895, 5.912], [5.838, 9.944, 13.395], [3.567, 6.452, 9.886], [7.1, 5.642, 10.139], [3.351, 7.867, 7.508], [0.69, 3.065, 5.78], [9.98, 10.101, 7.284], [4.397, 5.188, 6.023], [4.792, 10.103, 9.683], [6.007, 9.227, 9.088], [4.373, 4.503, 13.224], [5.934, 4.643, 5.82], [2.359, 10.478, 5.757], [3.961, 5.355, 7.591], [3.424, 9.337, 5.335], [2.252, 0.192, 7.389], [2.692, 1.472, 5.162], [4.458, 0.77, 8.597], [8.807, 7.499, 6.482], [10.143, 7.243, 7.345], [4.354, 6.725, 5.408], [10.373, 7.668, 9.866], [9.416, 1.819, 12.15], [8.149, 3.173, 10.187], [9.003, 0.622, 8.065], [7.481, 0.161, 7.635], [10.403, 9.136, 11.94], [3.98, 5.033, 24.429], [5.13, 3.282, 24.854], [8.345, 8.558, 20.732], [5.643, 10.037, 19.431], [0.257, 6.718, 19.367], [0.372, 10.377, 19.543], [10.379, 3.292, 24.858], [0.769, 10.316, 17.432], [4.144, 6.782, 21.174], [1.85, 1.567, 19.405], [2.687, 3.289, 24.805], [9.436, 3.263, 20.979], [5.45, 5.033, 23.04], [6.834, 3.327, 21.246], [9.769, 4.96, 19.142], [5.449, 8.535, 23.038], [10.376, 10.29, 24.853], [3.191, 4.522, 17.555], [7.934, 10.289, 24.804], [7.976, 8.539, 22.846], [5.45, 1.536, 23.035], [3.19, 8.742, 16.085], [2.685, 10.286, 24.801], [9.798, 1.588, 19.152], [1.513, 3.294, 17.115], [2.729, 1.541, 22.846], [3.181, 9.847, 13.823], [2.727, 8.54, 22.841], [7.226, 0.066, 18.098], [5.127, 10.285, 24.85], [5.124, 6.783, 24.853], [5.111, 1.507, 19.791], [5.655, 6.767, 19.741], [1.315, 10.291, 23.328], [3.266, 1.521, 20.794], [7.978, 5.037, 22.848], [10.375, 6.788, 24.854], [1.348, 6.12, 14.818], [7.933, 6.792, 24.804], [6.981, 8.302, 19.281], [6.568, 3.285, 23.328], [8.23, 1.648, 20.613], [1.318, 3.292, 23.33], [0.773, 8.71, 14.43], [6.892, 6.742, 21.295], [7.979, 1.541, 22.847], [6.856, 10.283, 21.074], [7.937, 3.289, 24.805], [2.993, 5.103, 20.779], [3.977, 8.534, 24.426], [9.228, 8.538, 24.432], [8.279, 4.962, 20.716], [6.564, 6.785, 23.329], [9.231, 5.038, 24.432], [2.683, 6.79, 24.797], [3.983, 1.535, 24.429], [1.555, 6.839, 20.991], [0.442, 3.229, 19.488], [6.566, 10.286, 23.328], [0.199, 8.54, 23.042], [1.582, 3.451, 21.177], [2.489, 0.862, 15.98], [9.33, 10.37, 20.918], [9.146, 6.385, 14.702], [9.231, 1.54, 24.433], [3.023, 8.515, 20.724], [0.201, 1.544, 23.042], [2.728, 5.035, 22.844], [1.313, 6.789, 23.325], [5.88, 9.32, 16.006], [1.577, 10.151, 21.193], [0.199, 5.039, 23.04], [4.659, 9.003, 14.601], [0.4, 2.527, 14.329], [3.984, 6.105, 16.488], [0.391, 7.059, 17.118], [1.81, 5.046, 19.051], [4.493, 8.348, 19.219], [4.605, 3.188, 17.812], [9.361, 6.724, 20.875], [2.515, 9.873, 17.314], [4.336, 5.281, 19.141], [7.972, 0.802, 15.438], [7.606, 9.991, 16.436], [4.147, 3.42, 20.818], [3.327, 4.009, 15.528], [4.131, 10.161, 20.968], [0.187, 7.211, 15.378], [1.649, 9.339, 12.759], [9.883, 8.551, 19.283], [1.984, 2.514, 15.399], [3.035, 2.289, 13.796], [6.134, 4.955, 15.293], [8.835, 8.774, 16.225], [5.695, 3.343, 19.384], [4.72, 7.196, 14.157], [3.906, 0.098, 18.07], [4.589, 5.424, 14.899], [6.833, 5.091, 19.276], [7.296, 2.482, 18.986], [2.693, 7.932, 12.007], [2.002, 8.828, 18.922]]}, "structure_after_r2SCAN": {"cell_angstrom": [10.5, 10.5, 30.0], "elements": "O O O O O Si Si Si Si O Si Si O O O O O O O O Si Si O O Si Si O O O O Si O O Si Si O O Si O O Si Si Si Si O Si O O O O O O Si Si O O O Si O O O O O Si O O O O O Si O O Hf O Hf Hf Hf Hf O O O O O O O O O O O Hf O O O O O O O O O O O O O O Hf Hf Hf O O O O O Hf Hf Hf O O O O O Hf Hf Hf Hf Hf Hf O Hf O Hf Hf O O O O O Hf Hf O O Hf O O O Ta O O O O O O O Mo O O Mo O O O Mo Ta O Ta O O O Ta O O Mo O O O O", "tags": "011010011110010011100101011000111100001111111011100001110000000000111001221111211121211221222121121212211212212121211212122122221122111121222112111111111111111111111111111111", "positions_angstrom": [[1.5, 6.109, 8.477], [7.536, 0.908, 11.517], [8.142, 8.04, 11.122], [9.453, 1.032, 5.15], [10.081, 6.683, 12.223], [4.208, 8.184, 6.155], [9.647, 2.476, 5.945], [9.126, 5.862, 13.239], [9.777, 7.971, 11.281], [3.712, 9.085, 10.105], [8.137, 4.602, 9.343], [3.072, 6.487, 8.344], [7.533, 4.379, 7.846], [9.629, 4.339, 13.16], [8.498, 3.562, 5.531], [2.8, 2.696, 7.469], [2.121, 1.589, 9.692], [1.287, 3.22, 11.808], [5.535, 7.408, 11.369], [9.347, 2.106, 7.508], [7.524, 4.675, 6.26], [10.582, 3.05, 12.906], [7.769, 8.031, 7.589], [3.762, 2.773, 11.271], [6.704, 9.218, 7.618], [10.505, 6.559, 8.74], [7.581, 6.097, 12.73], [3.265, 4.152, 5.385], [8.193, 6.123, 5.875], [9.105, 8.671, 5.349], [2.286, 2.061, 11.236], [5.742, 2.179, 12.919], [9.24, 0.769, 9.66], [8.707, 1.764, 10.848], [9.963, 10.041, 5.661], [0.976, 9.902, 5.142], [5.645, 8.907, 6.434], [2.952, 1.328, 8.334], [5.135, 0.364, 11.099], [2.007, 0.654, 12.048], [7.067, 6.809, 11.326], [3.978, 7.677, 10.89], [6.156, 0.751, 12.28], [4.405, 3.072, 12.732], [9.602, 5.283, 9.157], [2.338, 2.895, 5.912], [6.118, 10.056, 13.38], [3.624, 6.508, 9.862], [7.203, 5.67, 10.162], [3.351, 7.867, 7.508], [0.69, 3.065, 5.78], [9.98, 10.101, 7.284], [4.397, 5.188, 6.023], [4.861, 10.147, 9.705], [6.01, 9.21, 9.077], [4.715, 4.637, 13.081], [5.934, 4.643, 5.82], [2.359, 10.478, 5.757], [3.961, 5.355, 7.591], [3.424, 9.337, 5.335], [2.252, 0.192, 7.389], [2.692, 1.472, 5.162], [4.458, 0.77, 8.597], [8.807, 7.499, 6.482], [10.143, 7.243, 7.345], [4.354, 6.725, 5.408], [10.432, 7.719, 9.842], [9.684, 1.958, 12.118], [8.261, 3.202, 10.18], [9.003, 0.622, 8.065], [7.481, 0.161, 7.635], [10.621, 9.187, 11.92], [4.692, 5.395, 24.422], [5.842, 3.644, 24.847], [9.019, 8.904, 20.724], [6.297, 10.406, 19.396], [0.906, 7.057, 19.364], [1.032, 10.731, 19.565], [11.092, 3.654, 24.851], [1.351, 10.639, 17.46], [4.852, 7.136, 21.179], [2.522, 1.921, 19.374], [3.4, 3.652, 24.798], [10.127, 3.637, 20.989], [6.162, 5.396, 23.033], [7.536, 3.66, 21.224], [10.381, 5.311, 19.14], [6.161, 8.897, 23.03], [11.088, 10.653, 24.846], [3.787, 4.802, 17.516], [8.647, 10.652, 24.796], [8.689, 8.901, 22.839], [6.163, 1.899, 23.028], [3.674, 8.938, 16.072], [3.397, 10.649, 24.793], [10.462, 1.931, 19.179], [2.042, 3.589, 17.105], [3.441, 1.904, 22.838], [3.508, 9.805, 13.694], [3.439, 8.903, 22.834], [7.638, 0.316, 17.792], [5.839, 10.648, 24.843], [5.837, 7.146, 24.845], [5.681, 1.842, 19.703], [6.307, 7.118, 19.717], [2.027, 10.654, 23.32], [3.915, 1.892, 20.779], [8.69, 5.4, 22.841], [11.088, 7.15, 24.847], [1.528, 6.23, 14.79], [8.645, 7.154, 24.796], [7.657, 8.664, 19.271], [7.281, 3.648, 23.321], [8.936, 1.987, 20.656], [2.031, 3.654, 23.322], [1.067, 8.843, 14.434], [7.588, 7.087, 21.262], [8.692, 1.903, 22.84], [7.55, 10.678, 21.012], [8.649, 3.651, 24.798], [3.67, 5.472, 20.74], [4.69, 8.897, 24.419], [9.94, 8.901, 24.424], [8.942, 5.324, 20.716], [7.277, 7.148, 23.322], [9.943, 5.4, 24.425], [3.396, 7.153, 24.789], [4.695, 1.898, 24.422], [2.258, 7.188, 20.958], [1.096, 3.59, 19.494], [7.278, 10.649, 23.321], [0.912, 8.903, 23.034], [2.306, 3.78, 21.163], [3.01, 1.108, 15.919], [10.03, 10.71, 20.957], [9.374, 6.523, 14.731], [9.944, 1.903, 24.425], [3.72, 8.872, 20.727], [0.913, 1.906, 23.034], [3.441, 5.398, 22.836], [2.026, 7.152, 23.318], [6.418, 9.164, 15.86], [2.285, 10.522, 21.177], [0.911, 5.402, 23.032], [4.996, 9.032, 14.56], [0.71, 2.669, 14.375], [4.401, 6.307, 16.322], [0.836, 7.267, 17.121], [2.42, 5.337, 19.039], [5.166, 8.721, 19.222], [5.327, 3.613, 17.765], [10.055, 7.076, 20.883], [3.075, 10.144, 17.294], [4.88, 5.774, 19.034], [8.334, 0.679, 15.078], [8.036, 10.004, 16.25], [4.858, 3.808, 20.74], [3.872, 4.088, 15.492], [4.812, 10.527, 20.955], [0.436, 7.368, 15.409], [1.884, 9.389, 12.743], [10.552, 8.904, 19.293], [2.366, 2.728, 15.398], [3.253, 2.545, 13.706], [6.555, 5.044, 15.171], [9.346, 8.829, 16.177], [6.396, 3.64, 19.347], [5.073, 7.271, 14.0], [4.506, 0.365, 17.954], [5.007, 5.501, 14.768], [7.454, 5.398, 19.274], [7.94, 2.663, 18.995], [2.811, 7.858, 12.046], [2.659, 9.127, 18.904]]}, "run_times": ["melt and quench of 2 cells with the learned potential PET-MAD, 64 runs (174 atoms): 3,138 to 5,772 s each on 4 vCPUs (AMD EPYC, Intel Xeon).", "r²SCAN relaxation, 128 runs (174 atoms): 139 to 947 s each on 16 vCPUs (AMD EPYC, Intel Xeon).", "HSE06 single point, 4 runs (174 atoms): 534 to 1,585 s each on 16 vCPUs (AMD EPYC, Intel Xeon)."]}